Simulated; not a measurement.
{"formula": "Sr3RhTiO7", "space_group": "I4mm", "property": "relaxed structure and formation energy", "method": {"name": "r²SCAN", "program": "dft", "known_error": "On oxides and halides in our tests, it missed measured formation enthalpies by 0.07 eV per atom and volumes by 1% on average. Its competing phases and elements may have used any of our builds. Put on one zero, their energies agreed within 0.13 meV per atom in nine of ten, but about one magnetic run in fifty ended in another state."}, "notes": ["A learned potential took the relaxation's first steps, and DFT finished it. No distortion of lower symmetry was looked for, except any that an order of spins or orbitals brings, so the crystal may be unstable against one.", "The hull is built from a list of measured and predicted phases of these elements, in the same method. Most of those were relaxed by a learned potential and then loosely by DFT, which in a few left the potential's cell as it was.", "In our tests the cohesive energies of 22 transition metals missed by 0.4 eV per atom on average, and a compound carries its elements' errors in proportion.", "The states at the Fermi level are averaged over about 0.1 eV.", "A label such as Sr1 counts that element's sites, in the structure's order.", "The formation energy is relative to fcc Sr (ferromagnetic in r²SCAN, unlike the real metal; the moments lower that metal by about 8 meV per Sr atom), fcc Rh, ω-Ti (lower in r²SCAN than its usual form) and O₂ molecules.", "Our list of phases has no other structure of this formula, so none was compared.", "Without a U, r²SCAN can turn an insulating oxide or halide with moments into a metal.", "The calculation leaves out spin–orbit coupling, which is strong on Rh, and can change or remove the moments, and with them the order and any gap.", "r²SCAN can give a metal moments that are too large, or that the real one lacks, and can choose the wrong order."], "caution": "Some of these results are doubtful; see the notes after them.", "values": {"formation_energy_eV_per_atom": -2.721, "energy_above_hull_meV_per_atom": 13, "cohesive_energy_eV_per_atom": 5.67, "band_gap_eV": 0.0, "states_at_fermi_level_per_eV_per_atom": 0.18, "unenhanced_sommerfeld_coefficient_mJ_per_K2_per_mol_of_atoms": 0.42, "density_g_per_cm3": 5.61, "volume_Å3_per_atom": 12.96, "magnetic_order": "ferromagnetic", "kind_of_order_is_decided_in_this_method": false, "net_moment_μB_per_formula_unit": 1.09, "dimensions_of_bonding": 3, "is_polar": true, "nearest_neighbours_Å": {"Rh–O": 1.95, "Ti–O": 1.95, "Sr–O": 2.43}, "neighbours": {"Sr1 and Sr3": "9 O at 2.43 to 2.77 Å", "Sr2": "12 O (4 at 2.76 and 8 at 2.77 Å) [SrO₁₂ cuboctahedron]", "Rh": "6 O (4 at 1.95 and 2 at 2.02 Å) [RhO₆ octahedron]", "Ti": "6 O (5 at 1.95 and 1 at 1.97 Å) [TiO₆ octahedron]", "O1": "1 Ti at 1.95 Å and 5 Sr (1 at 2.49 and 4 at 2.77 Å)", "O2": "1 Ti at 1.97 Å, 1 Rh at 2.02 Å (Ti–O–Rh 180°) and 4 Sr at 2.76 Å", "O3": "1 Rh at 2.02 Å and 5 Sr (1 at 2.43 and 4 at 2.77 Å)", "O4": "2 Ti at 1.95 Å (179° apart) and 4 Sr (2 at 2.64 and 2 at 2.77 Å)", "O5": "2 Rh at 1.95 Å (178° apart) and 4 Sr (2 at 2.66 and 2 at 2.77 Å)"}, "shortest_distances_of_other_pairs_Å": {"Sr–Ti": 3.27, "Sr–Rh": 3.28, "Sr–Sr": 3.75, "Rh–Rh": 3.9, "Ti–Ti": 3.9, "Rh–Ti": 3.99}, "lowest_mixture_of_other_formulas": [{"formula": "Sr8Rh3TiO16", "space_group": "I-42m", "share_of_atoms": 0.467, "formation_energy_eV_per_atom": -2.501, "structure_is_by_analogy": true}, {"formula": "Sr2RhTiO6", "space_group": "Fm-3m", "share_of_atoms": 0.333, "formation_energy_eV_per_atom": -2.663, "structure_is_from": "Alexandria"}, {"formula": "Sr3Ti2O7", "space_group": "I4/mmm", "share_of_atoms": 0.2, "formation_energy_eV_per_atom": -3.395, "structure_is_from": "the Materials Project"}], "energy_above_that_mixture_meV_per_atom": 13}, "structure": {"cell": {"a": 3.905, "c": 20.404}, "sites": [["Sr", "2a", 0, 0, 0], ["Sr", "2a", 0, 0, 0.1835], ["Sr", "2a", 0, 0, 0.3689], ["Rh", "2a", 0, 0, 0.7819], ["Ti", "2a", 0, 0, 0.5863], ["O", "2a", 0, 0, 0.4908], ["O", "2a", 0, 0, 0.6828], ["O", "2a", 0, 0, 0.8808], ["O", "4b", 0, 0.5, 0.0874], ["O", "4b", 0, 0.5, 0.2801]], "relaxed_in": "r²SCAN", "before_relaxation": {"source": "a calculated one, made by putting other elements into a structure from the Materials Project or the Crystallography Open Database and relaxing it with the learned potential PET-OMat", "space_group": "I4mm", "cell": {"a": 3.944, "c": 20.564}, "sites": [["Sr", "2a", 0, 0, 0], ["Sr", "2a", 0, 0, 0.1834], ["Sr", "2a", 0, 0, 0.3684], ["Rh", "2a", 0, 0, 0.782], ["Ti", "2a", 0, 0, 0.5859], ["O", "2a", 0, 0, 0.4905], ["O", "2a", 0, 0, 0.6826], ["O", "2a", 0, 0, 0.8808], ["O", "4b", 0, 0.5, 0.087], ["O", "4b", 0, 0.5, 0.2796]]}}, "notes_on_the_results": {"notes": ["Through its 9 O, Sr1 shares faces with 5 Sr and 4 Ti, edges with 4 Sr, and corners with 8 Sr and 1 Rh. Through its 12 O, Sr2 shares faces with 6 Sr, 4 Rh and 4 Ti, and corners with 12 Sr. Through its 9 O, Sr3 shares faces with 5 Sr and 4 Rh, edges with 4 Sr, and corners with 8 Sr and 1 Ti. Through its 6 O, Rh shares faces with 8 Sr, and corners with 1 Sr, 4 Rh (Rh–O–Rh 178°) and 1 Ti. Through its 6 O, Ti shares faces with 8 Sr, and corners with 1 Sr, 1 Rh and 4 Ti (Ti–O–Ti 179°).", "The magnetic order is undecided, since the lowest states are too close to rank with confidence."]}, "run_times": {"relaxation_and_ground_state": ["r²SCAN single point, 8 runs (12 atoms): from 10 s (243 k-points, light settings) to 19 s (128 k-points, spin-polarised, light settings) on 4 vCPUs (AMD EPYC), summing to 1.9 min.", "r²SCAN single point, 12 runs (spin-polarised): from 10 s (24 atoms, 100 k-points, light settings) to 35 s (24 atoms, 392 k-points) on 16 vCPUs (AMD EPYC), summing to 3.2 min.", "r²SCAN relaxation (12 atoms, 256 k-points, spin-polarised, 7 steps): 20 s on 16 vCPUs (AMD EPYC).", "r²SCAN single point (48 atoms, 144 k-points, spin-polarised, light settings): 6.0 min on 16 vCPUs (AMD EPYC).", "r²SCAN single point with band energies (12 atoms, 784 k-points, bands at 157 k-points, spin-polarised): 28 s on 16 vCPUs (AMD EPYC).", "Together these used 2.8 vCPU-hours."]}}